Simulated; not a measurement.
{"formula": "Ag5Au4Ga", "space_group": "P-1", "property": "relaxed structure and formation energy", "method": {"name": "r²SCAN", "program": "dft", "known_error": "On alloys and other crystals with few anions or none in our tests, it missed measured formation enthalpies by 0.05 eV per atom and volumes by 1.5% on average. Its competing phases and elements may have used any of our builds. Put on one zero, their energies agreed within 0.13 meV per atom in nine of ten, but about one magnetic run in fifty ended in another state."}, "notes": ["A learned potential took the relaxation's first steps, and DFT finished it. No distortion of lower symmetry was looked for, except any that an order of spins or orbitals brings, so the crystal may be unstable against one.", "The values with spin–orbit coupling rest on a further run, with no atom moved. All the others leave it out.", "The hull is built from a list of measured and predicted phases of these elements, in the same method. Most of those were relaxed by a learned potential and then loosely by DFT, which in a few left the potential's cell as it was.", "In our tests the cohesive energies of 22 transition metals missed by 0.4 eV per atom on average, and a compound carries its elements' errors in proportion.", "The states at the Fermi level are averaged over about 0.1 eV.", "A label such as Ag1 counts that element's sites, in the structure's order.", "The formation energy is relative to fcc Ag, fcc Au and α-Ga.", "Our list of phases has no other structure of this formula, so none was compared."], "structure": {"cell": {"a": 4.983, "b": 5.802, "c": 6.465, "alpha": 76.48, "beta": 75.45, "gamma": 75.61}, "sites": [["Ag", "1a", 0, 0, 0], ["Ag", "2i", 0.2071, 0.2955, 0.6028], ["Ag", "2i", 0.3961, 0.0963, 0.2029], ["Au", "2i", 0.1951, 0.7908, 0.6091], ["Au", "2i", 0.3874, 0.6006, 0.1961], ["Ga", "1c", 0, 0.5, 0]], "relaxed_in": "r²SCAN", "before_relaxation": {"source": "a calculated one from the Alexandria database", "space_group": "P-1", "cell": {"a": 4.967, "b": 5.864, "c": 6.619, "alpha": 76.04, "beta": 75.02, "gamma": 76.85}, "sites": [["Ag", "1a", 0, 0, 0], ["Ag", "2i", 0.2047, 0.2962, 0.5996], ["Ag", "2i", 0.3983, 0.0931, 0.2036], ["Au", "2i", 0.1932, 0.7906, 0.6121], ["Au", "2i", 0.3915, 0.6005, 0.1954], ["Ga", "1c", 0, 0.5, 0]]}}, "values": {"formation_energy_eV_per_atom": -0.068, "energy_above_hull_meV_per_atom": 32, "cohesive_energy_eV_per_atom": 3.16, "band_gap_eV": 0.0, "states_at_fermi_level_per_eV_per_atom": 0.26, "unenhanced_sommerfeld_coefficient_mJ_per_K2_per_mol_of_atoms": 0.62, "density_g_per_cm3": 13.46, "volume_Å3_per_atom": 17.23, "magnetic_order": "none", "formation_energy_with_spin_orbit_eV_per_atom": -0.066, "band_gap_with_spin_orbit_eV": 0.0, "states_at_fermi_level_with_spin_orbit_per_eV_per_atom": 0.27, "dimensions_of_bonding": 3, "is_polar": false, "nearest_neighbours_Å": {"Au–Ga": 2.79, "Ag–Ag": 2.84}, "neighbours": {"Ag1": "6 Ag (2 at 2.84, 2 at 2.85 and 2 at 2.93 Å), 4 Au (2 at 2.89 and 2 at 2.90 Å) and 2 Ga at 2.90 Å [cuboctahedron]", "Ag2": "4 Ag at 2.84 to 3.02 Å, 7 Au at 2.87 to 2.93 Å and 1 Ga at 2.92 Å [cuboctahedron]", "Ag3": "5 Ag at 2.85 to 2.94 Å, 6 Au at 2.86 to 2.91 Å and 1 Ga at 2.94 Å [cuboctahedron]", "Au1": "1 Ga at 2.79 Å, 8 Ag at 2.86 to 2.93 Å and 3 Au (1 at 2.95, 1 at 2.97 and 1 at 3.02 Å) [cuboctahedron]", "Au2": "2 Ga at 2.79 and 2.96 Å, 7 Ag at 2.88 to 2.91 Å and 3 Au (1 at 2.89, 1 at 2.95 and 1 at 2.97 Å) [cuboctahedron]", "Ga": "6 Au (4 at 2.79 and 2 at 2.96 Å) and 6 Ag (2 at 2.90, 2 at 2.92 and 2 at 2.94 Å) [cuboctahedron]"}, "lowest_mixture_of_other_formulas": [{"formula": "Ag4Au3", "space_group": "Immm", "share_of_atoms": 0.56, "formation_energy_eV_per_atom": -0.074, "structure_is_from": "Alexandria"}, {"formula": "Ag3Au", "space_group": "Pm-3m", "share_of_atoms": 0.24, "formation_energy_eV_per_atom": -0.059, "structure_is_from": "the Materials Project"}, {"formula": "AuGa", "space_group": "Pnma", "share_of_atoms": 0.2, "formation_energy_eV_per_atom": -0.219, "structure_is_from": "the Materials Project"}], "energy_above_that_mixture_meV_per_atom": 32}, "notes_on_the_results": {"notes": ["No lower state came from starting with parallel spins."]}, "run_times": {"relaxation_and_ground_state": ["The learned potential PET-MAD, first guess at the structure, which DFT may not use (10 atoms): 16 s on 4 vCPUs (AMD EPYC).", "r²SCAN single point (10 atoms, 60 k-points, spin-polarised): 18 s on 4 vCPUs (AMD EPYC).", "r²SCAN single point, 4 runs (10 atoms): from 10 s (210 k-points, light settings) to 25 s (560 k-points) on 16 vCPUs (AMD EPYC), summing to 63 s.", "r²SCAN relaxation, 2 runs (10 atoms): 22 s (240 k-points, 6 steps) and 37 s (560 k-points, 5 steps) on 16 vCPUs (AMD EPYC).", "r²SCAN single point with band energies (10 atoms, 240 k-points, bands at 664 k-points): 32 s on 16 vCPUs (AMD EPYC).", "r²SCAN single point with density of states (10 atoms, 120 k-points, 960-point k-mesh for the density of states): 15 s on 16 vCPUs (AMD EPYC).", "r²SCAN+SOC single point with density of states (10 atoms, 120 k-points, 960-point k-mesh for the density of states): 83 s on 16 vCPUs (AMD EPYC).", "Together these used 69 vCPU-minutes."]}}